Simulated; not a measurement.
{"material": "amorphous Zr₄₉Si₃₅Hf₁₆ oxide", "nominal_atomic_percent": {"Hf": 5.33, "O": 66.67, "Si": 11.67, "Zr": 16.33}, "how_its_cells_were_made": "The learned potential PET-MAD-S 1.6 cooled 6 melts of about 100 atoms (starting temperature 3900 to 4300 K) at 86 to 95 K/ps, with its pressure corrected to DFT's, to 45% of their starting temperature, and then to 300 K in a few ps. VASP, in r²SCAN+rVV10 without spin, then relaxed each glass's atoms and volume at 0 K. Springs kept the hot anions from pairing. So fast a quench leaves more disorder than a real glass has, and the composition may really crystallise or unmix.", "cell": "Number 6 of 6. One cell's values scatter about the glass's.", "atoms_in_the_cell": {"Hf": 5, "O": 68, "Si": 12, "Zr": 17}, "structure": {"method": "A learned potential's quench, last relaxed in r²SCAN+rVV10 by our DFT code.", "cubic_cell_side_angstrom": 10.843, "positions_angstrom": {"Hf": [[0.72, 0.22, 10.65], [10.56, 1.37, 6.88], [8.37, 4.37, 7.67], [7.89, 4.57, 3.58], [2.07, 2.74, 1.35]], "O": [[6.86, 2.85, 7.97], [4.89, 7.16, 2.32], [4.74, 8.96, 10.48], [7.4, 8.92, 6.05], [5.29, 6.06, 6.29], [6.63, 6.38, 0.09], [7.43, 8.62, 0.91], [10.26, 3.29, 7.42], [0.97, 6.2, 9.51], [5.17, 8.85, 6.92], [7.57, 8.22, 9.13], [6.81, 5.41, 8.33], [8.47, 10.34, 4.11], [0.26, 1.07, 4.96], [6.12, 4.02, 2.04], [6.28, 0.49, 6.5], [1.86, 2.07, 7.16], [6.64, 6.01, 3.93], [8.58, 3.11, 9.78], [6.37, 1.96, 10.59], [9.69, 8.14, 5.07], [9.79, 8.62, 2.18], [0.19, 6.28, 6.53], [0.89, 6.87, 1.65], [3.52, 6.73, 10.8], [6.55, 10.71, 1.93], [1.9, 2.67, 3.38], [1.06, 9.25, 0.61], [2.32, 3.67, 10.25], [9.78, 5.42, 8.65], [8.38, 1.72, 1.68], [7.31, 2.51, 3.82], [4.85, 4.38, 9.97], [4.9, 6.92, 8.66], [5.41, 9.92, 4.52], [9.9, 3.33, 3.45], [1.33, 6.54, 4.19], [9.61, 5.62, 4.4], [7.86, 0.61, 8.84], [3.67, 4.63, 4.32], [10.38, 0.37, 2.56], [9.52, 10.35, 10.75], [3.24, 4.72, 1.59], [10.28, 8.21, 8.6], [4.79, 3.13, 6.2], [9.29, 6.96, 10.65], [7.67, 4.11, 5.79], [1.4, 8.91, 5.82], [8.65, 4.78, 1.74], [2.31, 0.78, 9.61], [1.96, 0.74, 1.55], [4.95, 1.6, 3.5], [1.24, 4.03, 5.49], [10.76, 0.36, 8.65], [3.44, 0.06, 7.35], [4.06, 2.31, 0.72], [3.05, 0.48, 4.67], [2.92, 4.87, 7.6], [3.96, 10.09, 2.48], [8.41, 6.44, 6.66], [0.62, 4.29, 1.55], [3.43, 7.9, 4.91], [2.77, 8.39, 8.74], [8.76, 1.73, 5.91], [1.37, 8.96, 3.23], [0.26, 2.11, 0.37], [9.52, 10.24, 6.67], [4.04, 2.38, 8.68]], "Si": [[2.87, 1.29, 8.2], [1.82, 8.0, 4.54], [3.98, 7.79, 9.65], [9.69, 6.64, 5.69], [10.28, 6.8, 9.34], [7.74, 7.48, 10.63], [0.49, 8.4, 1.84], [7.38, 2.05, 9.35], [8.85, 9.46, 5.41], [3.87, 3.1, 10.15], [6.04, 9.87, 6.0], [4.38, 0.12, 3.77]], "Zr": [[2.96, 2.97, 5.17], [0.9, 4.75, 7.54], [5.35, 9.01, 1.5], [8.63, 10.19, 1.73], [9.46, 3.27, 0.85], [6.59, 7.23, 7.48], [5.14, 5.45, 1.02], [1.38, 0.3, 3.38], [9.25, 1.53, 3.93], [0.57, 4.73, 3.67], [6.66, 2.33, 5.81], [1.86, 5.67, 0.43], [4.71, 6.27, 4.35], [4.87, 4.61, 7.78], [6.18, 1.97, 1.79], [9.13, 9.9, 8.77], [3.08, 9.04, 6.93]]}}, "density": {"method": "The volume that VASP's r²SCAN+rVV10 gave after the learned potential's quench.", "known_error": "It was 4% from the measured density (root mean square) in 45 oxide glasses and dense films.", "g_per_cm3": 5.04}, "thermal_conductivity": {"method": "Calculated by the harmonic theory of Allen and Feldman, in r²SCAN+rVV10 without spin, by our plane-wave PAW DFT code. That relaxed the cell's atoms again at its volume, to 0.003 eV/Å, and found its force constants by perturbation theory, at 500 eV and Γ. They were interpolated to 4×4×4 wavevectors, with the long-ranged forces of the Born charges. A mode's diffusivity sums its couplings to the others by the heat flux, and we gave that sum's delta function a Gaussian's standard deviation of 1.2 meV, which is four spacings of the lower half of the modes. The modes have Bose–Einstein statistics, and the structure is frozen at every temperature. Anharmonicity, the long free paths of sound waves, any electrons' heat and a film's interfaces are left out.", "known_error": "It usually reads low, and it failed its check on films. For about 55 bulk oxide glasses at room temperature, it gave a median 0.8 of the measured value, and 0.65 to 1.1 for eight in ten. About a quarter of those were measured as diffusivities, which we multiplied by our own heat capacities. For 19 oxide and nitride films the median was 0.8 too, but that range was 0.5 to 1.6, and it predicted the changes between one laboratory's films no better than assuming none. In–Zn and In–Ga–Zn oxides read 0.45 to 0.75, and no oxide of Hf or Zr could be checked. Other temperatures are nearly unchecked, and the cold values can be much lower still, as Si₃N₄'s was at 100 K.", "at_300_k_w_per_m_k": 0.838, "along_x_y_and_z_at_300_k_w_per_m_k": [0.825, 0.843, 0.848], "by_temperature_w_per_m_k": {"100 K": 0.414, "150 K": 0.574, "200 K": 0.691, "250 K": 0.776, "300 K": 0.838, "400 K": 0.921, "500 K": 0.97, "600 K": 1.0}}, "dielectric_response": {"method": "Perturbation theory in r²SCAN+rVV10 by our DFT code, on a shifted 2×2×2 mesh, with the ions' part from the harmonic modes at Γ. One soft mode can dominate that part in a cell.", "known_error": "These weren't themselves checked against measurements. In 356 oxide cells both constants were a median 2% above those of a method in VASP, whose static constant erred by about 25% against measured oxides. That one was 1.6 to 1.8 times too high for five of nine films with much La or Zr, and only 0.4 to 0.6 of the four highest measured constants, those of Nb₂O₅, SrTa₂O₆, LaLuO₃ and a bismuth borate.", "electronic_dielectric_constant": 3.79, "static_dielectric_constant": 17.1, "mean_born_charges_e": {"Hf": 4.81, "O": -2.25, "Si": 3.64, "Zr": 5.0}}, "run_times": ["r²SCAN+rVV10 relaxation, perturbation theory with a field and Allen–Feldman sums in our DFT code (102 atoms): 538 s on 16 vCPUs (AMD EPYC)."]}